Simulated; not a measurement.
{"formula": "K2HgSnTe2Se2", "space_group": "Fmm2", "property": "electric field gradients and quadrupole couplings", "method": {"name": "r²SCAN+rVV10", "program": "dft", "known_error": "These runs use's own PAW data, which differ from the ground state's."}, "notes": ["The gradients are for atoms at rest. Vzz is the tensor's principal value of largest size. A coupling is the size of eQVzz/h, for the isotope's tabulated quadrupole moment Q (Stone, IAEA, INDC(NDS)-0833, 2021).", "Spin–orbit coupling is left out, which can move the gradients at and beside Hg, Sn and Te. In our tests it moved some heavy elements' by next to nothing, and Bi's in Bi₂Se₃ by over half.", "We haven't compared a gradient at Hg with measurement, so the known error doesn't cover it.", "The remaining notes are on the crystal's structure and ground state.", "Without spin–orbit coupling, a narrow gap in r²SCAN+rVV10 of a compound of Sb, Te, Hg or Tl can be too wide as well as too narrow."], "caution": "Some of these results are doubtful; see the notes after them.", "structure": {"cell": {"a": 11.694, "b": 11.849, "c": 7.205}, "sites": [["K", "8b", 0.25, 0.25, 0], ["Hg", "4a", 0, 0, 0.0083], ["Sn", "4a", 0, 0, 0.4905], ["Te", "8d", 0.1806, 0, 0.7409], ["Se", "8c", 0, 0.1694, 0.2712]], "relaxed_in": "r²SCAN+rVV10", "starting_structure": "a calculated one from the Open Quantum Materials Database"}, "values": {"sites": {"K": {"Vzz_1e21_V_per_m2": 1.35, "asymmetry": 0.53, "isotope": "39K", "quadrupole_coupling_size_MHz": 1.97, "highest_NQR_line_MHz": 1.03}, "Hg": {"Vzz_1e21_V_per_m2": -8.04, "asymmetry": 0.71, "Vzz_axis": "along c", "isotope": "201Hg", "quadrupole_coupling_size_MHz": 75.2, "highest_NQR_line_MHz": 40.7}, "Sn": {"Vzz_1e21_V_per_m2": 2.7, "asymmetry": 0.55}, "Te": {"Vzz_1e21_V_per_m2": -44.7, "asymmetry": 0.99}, "Se": {"Vzz_1e21_V_per_m2": -27.2, "asymmetry": 0.99}}}, "ground_state": {"method": "r²SCAN+rVV10", "program": "dft", "energy_above_hull_meV_per_atom": 14, "magnetic_order": "none"}, "notes_on_the_results": {"notes": ["Where the asymmetry is near 1, Vzz's sign and axis say little."]}, "run_times": {"this_property": ["r²SCAN+rVV10 single point with electric field gradients (8 atoms, 192 k-points): 19 s on 4 vCPUs (Intel Xeon)."]}}